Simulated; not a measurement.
{"fragment": "AlClI2", "formula": "AlClI2", "covered_by": "Cl*, 6 in the cell, or 6.6 a nm²", "face": "CoAl(110)", "about": "Part of a network of reactions for the thermal atomic layer deposition of CoAl on itself. The slab was cut from the crystal at rev-vdW-DF2's lattice (a = 2.839 Å), and is 6.2 Å thick, with its lowest 50% of atoms held and Al and Co outermost. It's the face that NiAl and RhAl have lowest in rev-vdW-DF2, and its surface energy is 5% above that of CoAl's own lowest, (210), at the middle of the film's range of chemical potentials. In rev-vdW-DF2's tests of this slab with Cl, CO and an adatom, a finer k-mesh than the energies' moved an energy of adsorption by up to 0.02 eV (0.8%), a wider cell (where the site was the same) by 0.006 eV (0.3%), and more held layers by 0.04 eV (1.9%), where the percentages are of those energies' mean size. The clean slab has no moment in rev-vdW-DF2, but r²SCAN+rVV10 has a magnetic state that is 41 meV an atom lower, which isn't used.", "method": "Plane-wave PAW DFT in our DFT code. rev-vdW-DF2 made the structures and vibrations, from starts that learned potentials proposed, and r²SCAN+rVV10, optB88-vdW and RPBE are single points on those structures. optB88-vdW is close kin to rev-vdW-DF2, so their agreement shows little. RPBE has no dispersion, so it binds large fragments too weakly, to the slab and to each other. A star marks what is adsorbed. Energies are electronic, with no zero-point energy unless they say so. PET-MAD ran with D3 dispersion. The slab is Al32Co32, with its lowest 32 atoms held, in a cell of 0.91 nm² by 22.5 Å, with a dipole correction. Its k-mesh is 2×2 shifted for structures and 3×3 shifted for energies, which are extrapolated from a Gaussian smearing of 0.2 eV. Each energy had a search for lower electronic states. rev-vdW-DF2's also tested for a magnet, and the other methods have spin only where it found one. In a bond or a structure the slab's atoms are marked (s) and the layer's (l), and z is from the slab's highest atom under the layer alone. Atoms count as bonded within 1.22 times the sum of their covalent radii plus 0.1 Å, and hollows of different stacking aren't told apart. Wavenumbers are with the slab held still, so by the reduced mass the stretch of a bond to one of its atoms is too low, by up to about half where that atom is much the lighter. The layer is held still too, so the stretch of a heavy atom's bond to one of its light atoms can be several times too low. The layer's copies are spectators, and whatever the equation names is added to them. Every structure has that same count, which stay whole on the slab but are arranged anew, and its energy is taken against the layer alone, as its own search arranged it, which needn't be the lowest way. What is added can squeeze the spectators into the rest of a small cell, which can cost more than on a wide face at this coverage. Only a metal atom that is added, bare or in a complex, may bond to spectators, and not if one of its ligands is their like. Any other bond to one counts as another species, and so as another step. Whether such a layer would form, or last at a process's temperature, isn't tested here.", "the_layer_alone_in_rev-vdW-DF2": {"copies_by_their_bonds": {"Cl to 2 Al and 1 Co": 2, "Cl to 1 Al and 2 Co": 2, "Cl to 1 Al and 1 Co": 2}}, "known_errors": ["Against 9 binding energies of H, O and small molecules on Ru, Rh and Ir, derived from measurements, the mean absolute error was 0.33 eV (29% of the mean size) in rev-vdW-DF2, 0.49 (43%) in r²SCAN+rVV10, 0.33 (29%) in optB88-vdW and 0.29 (25%) in RPBE. In rev-vdW-DF2, all of them were too strong. RPBE's error is mostly that of NH₃ and two alkanes, which it binds too weakly or not at all. In rev-vdW-DF2, 7 differences between them of over 0.2 eV (0.61 on average) were 25% off, and 100% had the right sign. So rev-vdW-DF2 missed our pass mark (0.2 eV and 25%, with differences under 50% off and 85% right in sign). Trends between faces are barely tested. No measured case had a halogen, a precursor or a large ligand, or was on Mo or a compound.", "In all 26 whole reactions that were checked against tabulated enthalpies (of metal halides, carbonyls and RuO₄), all four methods put the way from the gaseous precursor to the film too far uphill, by a mean 1.6 to 1.9 eV a molecule (47% to 57% of the mean size). Their spread doesn't show this error, and how it's shared among the steps is unknown.", "That check is of clean faces. Among spectators only two values were checked, water's binding among O on Ru and CO's barrier to burning among O on Rh (with 0.44 of a layer, against the measured 0.5), and the mean absolute error was 0.18 eV (20% of the mean size) in rev-vdW-DF2, 0.33 (37%) in r²SCAN+rVV10, 0.18 (21%) in optB88-vdW and 0.27 (30%) in RPBE. These are too few for a pass.", "A lower arrangement may exist. A fragment that is no step's reactant has seldom had such a start.", "Of 161 random states and tops on covered faces, a search twice as long from another seed found one lower by over 0.1 eV for 29 (18%), by 1.12 eV at most, and only a higher one for 25. It found one for 1 of the 2 that had none.", "In 14 random cases with no spin in the narrower cells, VASP's r²SCAN+rVV10 gave the saddles' heights over their two ends within 0.008 eV of this program's on average (1.0% of their mean size), and 0.04 eV at worst."], "search": "The learned potential PET-MAD relaxed 72 starts, and then 32 changes to the lowest. Some were set aside, as it bonded to a spectator (41 starts); it broke up (3 starts); a spectator rose out of contact with the slab (2 starts). Another learned potential relaxed the lowest again. DFT relaxed 5 of the proposed structures.", "reaction": "AlClI2(g) → AlClI2*", "its_energy_eV": {"covered": {"rev-vdW-DF2": -1.0, "r²SCAN+rVV10": -1.03, "optB88-vdW": -1.01, "RPBE": 0.74, "range": "1.77 eV, 187% of their mean size (0.03 eV without RPBE)", "signs": "differ, but only by RPBE's"}, "clean": {"rev-vdW-DF2": -3.53, "r²SCAN+rVV10": -3.88, "optB88-vdW": -3.33, "RPBE": -2.12}}, "rise_from_the_clean_face_eV": {"rev-vdW-DF2": 2.53, "r²SCAN+rVV10": 2.85, "optB88-vdW": 2.31, "RPBE": 2.86, "range": "0.55 eV, 21% of their mean size (0.54 eV without RPBE)", "signs": "agree"}, "in_rev-vdW-DF2": {"bonded": "Al to 2 Al and 1 Co; Cl to 1 Al; I to 1 Al", "bonded_on_the_clean_face": "Al to 2 Al and 2 Co; I to 2 Al and 2 Co (×2)", "bonds_to_the_slab_Å": {"Al1–Co(s)": [2.37], "Al1–Al(s)": [3.05, 3.13], "Cl2–Al(s)": [2.44], "I4–Al(s)": [2.87]}, "own_bonds_Å": {"Al1–Cl2": 2.3, "Al1–I3": 2.55, "Al1–I4": 2.68}, "bader_charge_e": -0.18, "bader_charges_e": {"Al1": 1.94, "Cl2": -0.83, "I3": -0.64, "I4": -0.65}, "work_function_eV": {"the_layer_alone": 5.31, "with_it": 5.76}, "moment_of_the_cell_μB": 1.22, "wavenumbers_cm-1": "32 45 56 65 78 91 121 144 167 253 331 344", "to_the_nearest_spectators_Å": ["I3–Cl(l) 3.49", "Cl2–Cl(l) 3.55", "Cl2–Cl(l) 3.59"], "structure_Å": "Al1 0.00 0.00 2.17; Cl2 -2.26 0.06 2.61; I3 0.93 1.44 4.06; I4 0.77 -2.41 3.05; Al(s) -2.30 0.03 0.17; Al(s) 0.91 -2.25 0.19; Co(s) 0.14 0.05 -0.20; Cl(l) 2.63 3.27 1.62; Cl(l) -3.90 3.09 1.75; Cl(l) -5.73 0.37 1.78"}, "doubts": ["Some of these results are doubtful; see the notes after them."], "notes_on_the_results": {"doubts": ["AlClI2* has a moment, but r²SCAN+rVV10 would make the whole slab a magnet. So that method ran without spin, and its energy includes rev-vdW-DF2's change with spin, of -0.02 eV.", "In rev-vdW-DF2 1 of 2 starts of AlClI2* on the clean face didn't stay as they were. The lowest of those became AlClI* + I*, 0.54 eV below the given state, which may be short-lived."]}, "run_times": ["a search for a fragment's layers with the learned potential PET-MAD (80 atoms): 1,915 s on 16 vCPUs (AMD EPYC).", "anneals by molecular dynamics, and relaxations with a learned potential, and not DFT (70 atoms): 101 s on one shared H100.", "relaxations with a learned potential, and not DFT, 2 runs (70 to 74 atoms): 1 s each on one shared H100.", "rev-vdW-DF2 relaxation of a slab in our DFT code, 10 runs (70 to 74 atoms): 36 to 277 s each on 16 vCPUs (AMD EPYC, Intel Xeon).", "rev-vdW-DF2 single point on a slab in our DFT code, with a search for lower electronic states, 5 runs (70 to 74 atoms): 55 to 1,151 s each on 16 vCPUs (AMD EPYC, Intel Xeon).", "a search for a fragment's poses with the learned potential PET-MAD (68 atoms): 520 s on 16 vCPUs (AMD EPYC).", "a search for a fragment's poses among spectators with the learned potential PET-MAD (74 atoms): 204 s on 16 vCPUs (AMD EPYC).", "r²SCAN+rVV10 single point on a slab in our DFT code, with a search for lower electronic states, 2 runs (70 to 74 atoms): 139 to 237 s each on 16 vCPUs (AMD EPYC, Intel Xeon).", "optB88-vdW single point on a slab in our DFT code, with a search for lower electronic states, 2 runs (70 to 74 atoms): 33 to 441 s each on 16 vCPUs (AMD EPYC).", "RPBE single point on a slab in our DFT code, with a search for lower electronic states, 2 runs (70 to 74 atoms): 32 to 345 s each on 16 vCPUs (AMD EPYC).", "rev-vdW-DF2 force constants of an adsorbate by finite differences in our DFT code (74 atoms): 360 s on 16 vCPUs (Intel Xeon)."]}